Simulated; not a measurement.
{"formula": "Ag2CdGeO4", "space_group": "I-4", "property": "Bader charges", "method": {"name": "r²SCAN, with Bader's analysis of the density", "program": "our DFT code", "known_error": "In our tests on over 100 crystals, our DFT code's and VASP's mean charges of an element differed by 0.01 e in the median, and by about 0.3 e at most, in perchlorates, where our DFT code's match a calculation with all the electrons."}, "notes": ["A Bader charge is not an oxidation state: in a salt it's usually smaller, and in an alloy it also counts how the atoms share the space.", "Our own script averages the atoms' charges, and gives any maximum of the density on a bond between two like atoms of a non-metal or metalloid to those atoms.", "Electrons between the atoms, as in an electride, count as an atom's unless the density has a maximum there.", "The remaining notes are on the crystal's structure and ground state.", "r²SCAN puts Cu's and Ag's filled d levels too high, so such a compound's gap is typically 0.8 to 1.5 eV too narrow, and can close."], "structure": {"cell": {"a": 5.94, "c": 6.317}, "sites": [["Ag", "2a", 0, 0, 0], ["Ag", "2c", 0, 0.5, 0.25], ["Cd", "2b", 0, 0, 0.5], ["Ge", "2d", 0, 0.5, 0.75], ["O", "8g", 0.1602, 0.3208, 0.5863]], "relaxed_in": "r²SCAN", "starting_structure": "a calculated one from the Alexandria database"}, "values": {"mean_charges_e": {"Ag": 0.64, "Cd": 1.25, "Ge": 2.4, "O": -1.23}, "mean_basin_volumes_Å3": {"Ag": 18.3, "Cd": 15.3, "Ge": 7.7, "O": 13.0}}, "ground_state": {"method": "r²SCAN", "program": "our DFT code", "energy_above_hull_meV_per_atom": 72, "magnetic_order": "none"}, "run_times": {"this_property": ["Our DFT code, r²SCAN single point with Bader charges (8 atoms, 864 k-points): 22 s on 4 vCPUs (AMD EPYC)."]}}